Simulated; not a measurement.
{"formula": "CuNi2Se4", "space_group": "Fd-3m", "property": "magnetocrystalline anisotropy and orbital moments", "method": {"name": "r²SCAN with spin–orbit coupling, by second variation with a local stand-in for r²SCAN's exchange–correlation kernel in the spins' response", "program": "dft", "known_error": "We haven't tested its orbital moments against measurements."}, "notes": ["Orbital moments are means over a site's atoms, within atomic spheres, in second variation, and positive where parallel to the atom's spin.", "The finest k-mesh has 216 points, with 144 empty bands and a smearing of 0.1 eV.", "The remaining notes are on the crystal's structure and ground state.", "Without a U, r²SCAN can turn an insulating sulfide or selenide with moments into a metal, as r²SCAN did GaV₄S₈ in our tests, though most such metals had no gap in HSE06 either.", "r²SCAN can give a metal moments that are too large, or that the real one lacks, and can choose the wrong order."], "values": {"anisotropy_constant_MJ_per_m3": null, "spin_magnetisation_T": 0.1, "orbital_moments_μB": {"spins along a": {"Ni": 0.034}}}, "structure": {"origin_choice": 2, "cell": {"a": 10.077}, "sites": [["Cu", "8a", 0.125, 0.125, 0.125], ["Ni", "16d", 0.5, 0.5, 0.5], ["Se", "32e", 0.2607, 0.2607, 0.2607]], "relaxed_in": "r²SCAN", "starting_structure": "a calculated one from the Alexandria database"}, "ground_state": {"method": "r²SCAN", "program": "dft", "energy_above_hull_meV_per_atom": 0, "magnetic_order": "ferromagnetic"}, "notes_on_the_results": {"notes": ["Spin–orbit coupling is added to the collinear state by second variation. In r²SCAN the spin moments within atomic spheres are Cu −0.04, Ni 0.60 μB.", "The crystal and its order are cubic, so to second order in the coupling no direction is favoured. The fourth-order constant that is left isn't calculated. In a metal it is usually some hundredths of a MJ/m³, but can be much more where an atom has a large orbital moment."]}, "run_times": {"this_property": ["r²SCAN single point with force-theorem magnetic anisotropy (14 atoms, 6×6×6 k-mesh, spin-polarised): 57 s on 16 vCPUs (Intel Xeon)."]}}